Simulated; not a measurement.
{"formula": "CaMg5Sn6", "space_group": "Immm", "property": "relaxed structure and formation energy", "method": {"name": "r²SCAN", "program": "dft", "known_error": "On alloys and other crystals with few anions or none in our tests, it missed measured formation enthalpies by 0.05 eV per atom and volumes by 1.5% on average. Its competing phases and elements may have used any of our builds. Put on one zero, their energies agreed within 0.13 meV per atom in nine of ten, but about one magnetic run in fifty ended in another state."}, "notes": ["The values with spin–orbit coupling rest on a further run, with no atom moved. All the others leave it out.", "The hull is built from a list of measured and predicted phases of these elements, in the same method. Most of those were relaxed by a learned potential and then loosely by DFT, which in a few left the potential's cell as it was.", "The states at the Fermi level are averaged over about 0.1 eV.", "A label such as Mg1 counts that element's sites, in the structure's order.", "The formation energy is relative to fcc Ca, hcp Mg and grey Sn.", "Our list of phases has no other structure of this formula, so none was compared.", "r²SCAN puts grey tin, the reference for Sn, about 0.1 eV per atom too far below white tin, the metal (against the real difference in Mehl et al., arXiv:2010.07168). So a metal's formation energy can be about 0.1 eV too high for each Sn atom, as our fit to measured intermetallics also finds, with a wide scatter. That changes its energy above the hull only where elemental Sn is a competing phase."], "values": {"formation_energy_eV_per_atom": -0.182, "energy_above_hull_meV_per_atom": 117, "cohesive_energy_eV_per_atom": 2.7, "band_gap_eV": 0.0, "states_at_fermi_level_per_eV_per_atom": 0.39, "unenhanced_sommerfeld_coefficient_mJ_per_K2_per_mol_of_atoms": 0.92, "density_g_per_cm3": 5.0, "volume_Å3_per_atom": 24.17, "magnetic_order": "none", "formation_energy_with_spin_orbit_eV_per_atom": -0.181, "band_gap_with_spin_orbit_eV": 0.0, "states_at_fermi_level_with_spin_orbit_per_eV_per_atom": 0.39, "dimensions_of_bonding": 3, "is_polar": false, "nearest_neighbours_Å": {"Mg–Sn": 3.11, "Ca–Sn": 3.24}, "neighbours": {"Ca": "8 Sn (4 at 3.24 and 4 at 3.28 Å) and 4 Mg at 3.42 Å", "Mg1": "8 Sn (4 at 3.11 and 4 at 3.24 Å) and 4 Mg at 3.32 Å", "Mg2": "8 Sn (4 at 3.15, 2 at 3.16 and 2 at 3.26 Å) and 4 Mg (2 at 3.28 and 2 at 3.32 Å)", "Mg3": "8 Sn (2 at 3.12, 4 at 3.20 and 2 at 3.38 Å), 2 Mg at 3.28 Å and 2 Ca at 3.42 Å", "Sn1": "6 Mg (2 at 3.11, 2 at 3.16 and 2 at 3.38 Å), 2 Ca at 3.24 Å and 4 Sn at 3.36 Å [cuboctahedron]", "Sn2": "7 Mg at 3.12 to 3.26 Å, 1 Ca at 3.28 Å and 4 Sn (2 at 3.30 and 2 at 3.36 Å) [cuboctahedron]"}, "lowest_mixture_of_other_formulas": [{"formula": "Mg2Sn", "space_group": "Fm-3m", "share_of_atoms": 0.625, "formation_energy_eV_per_atom": -0.26, "structure_is_from": "the Materials Project"}, {"formula": "CaSn2", "space_group": "R-3m", "share_of_atoms": 0.25, "formation_energy_eV_per_atom": -0.548, "structure_is_by_analogy": true}, {"formula": "Sn", "share_of_atoms": 0.125}], "energy_above_that_mixture_meV_per_atom": 117}, "structure": {"cell": {"a": 4.637, "b": 8.675, "c": 14.418}, "sites": [["Ca", "2a", 0, 0, 0], ["Mg", "2d", 0.5, 0, 0.5], ["Mg", "4i", 0, 0, 0.335], ["Mg", "4j", 0.5, 0, 0.1744], ["Sn", "4h", 0, 0.2394, 0.5], ["Sn", "8l", 0, 0.2535, 0.1685]], "relaxed_in": "r²SCAN", "before_relaxation": {"source": "a calculated one from the Alexandria database", "space_group": "C2/m", "cell": {"a": 9.863, "b": 14.292, "c": 4.774, "beta": 118.49}, "sites": [["Ca", "2a", 0, 0, 0], ["Mg", "2d", 0, 0.5, 0.5], ["Mg", "4g", 0, 0.3339, 0], ["Mg", "4h", 0, 0.1713, 0.5], ["Sn", "4i", 0.259, 0, 0.7576], ["Sn", "8j", 0.2462, 0.3308, 0.7464]]}}, "notes_on_the_results": {"notes": ["DFT reaches this structure both by itself and after a learned potential has taken the relaxation's first steps. No distortion of lower symmetry was looked for, except any that an order of spins or orbitals brings, so the crystal may be unstable against one.", "The crystal's relaxation began in space group C2/m with 12 atoms in the primitive cell, and ended within 0.03 Å of the higher symmetry of space group Immm.", "The relaxed crystal is itself among the listed phases, one from Alexandria.", "No moments survive from a start with parallel spins."]}, "run_times": {"relaxation_and_ground_state": ["The learned potential PET-MAD, first guess at the structure, which DFT may not use (12 atoms): 11 s on 4 vCPUs (AMD EPYC).", "r²SCAN single point, 3 runs (12 atoms): from 14 s (120 k-points, light settings) to 20 s (45 k-points, spin-polarised) on 4 vCPUs (AMD EPYC), summing to 54 s.", "r²SCAN single point (12 atoms, 120 k-points, spin-polarised, light settings): 12 s on 16 vCPUs (AMD EPYC).", "r²SCAN relaxation, 3 runs (12 atoms): from 9 s (54 k-points, 5 steps) to 33 s (135 k-points, 10 steps) on 16 vCPUs (AMD EPYC), summing to 62 s.", "r²SCAN single point with band energies (12 atoms, 144 k-points, bands at 222 k-points): 24 s on 16 vCPUs (AMD EPYC).", "r²SCAN single point with density of states (12 atoms, 72 k-points, 576-point k-mesh for the density of states): 18 s on 16 vCPUs (AMD EPYC).", "r²SCAN+SOC single point with density of states (12 atoms, 72 k-points, 576-point k-mesh for the density of states): 48 s on 16 vCPUs (AMD EPYC).", "Together these used 48 vCPU-minutes."]}}